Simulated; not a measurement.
{"formula": "Ti12PtAl3", "space_group": "P4/mmm", "property": "a calculation that gave no result", "of": {"calculation": "magnetocrystalline anisotropy", "settings": {"functional": "r2SCAN", "self-consistent": false}}, "method": {"name": "magnetocrystalline anisotropy, for the crystal as relaxed in r²SCAN", "program": "dft"}, "caution": "The crystal's structure or ground state is in some doubt; see the notes after the results.", "structure": {"cell": {"a": 4.001, "c": 16.419}, "sites": [["Ti", "1a", 0, 0, 0], ["Ti", "1b", 0, 0, 0.5], ["Ti", "2g", 0, 0, 0.2484], ["Ti", "4i", 0, 0.5, 0.1253], ["Ti", "4i", 0, 0.5, 0.3758], ["Pt", "1c", 0.5, 0.5, 0], ["Al", "1d", 0.5, 0.5, 0.5], ["Al", "2h", 0.5, 0.5, 0.2489]], "relaxed_in": "r²SCAN", "starting_structure": "a calculated one from the Alexandria database"}, "ground_state": {"method": "r²SCAN", "program": "dft", "energy_above_hull_meV_per_atom": 66, "magnetic_order": "antiferromagnetic", "kind_of_order_is_decided_in_this_method": false}, "notes_on_the_results": {"notes": ["The anisotropy is not settled, since the spins' response to spin–orbit coupling could not be solved.", "The remaining notes are on the crystal's structure and ground state.", "The magnetic order is undecided, since the lowest states are too close to rank with confidence. DFT often gives a metal weak moments that the real one lacks, so this one's may not be real."]}, "run_times": {"this_calculation": ["r²SCAN single point with force-theorem magnetic anisotropy, stopped by an error (16 atoms, 243 k-points, spin-polarised): 3.2 min on 16 vCPUs (Intel Xeon)."]}}